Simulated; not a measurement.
{"formula": "MgVO3", "space_group": "Cmcm", "property": "infrared spectrum", "method": {"name": "PBEsol+U (U = 2.4 eV on V), from the harmonic vibrations at Γ and the Born charges", "program": "dft", "known_error": "In our tests of r²SCAN on 200 measured infrared and Raman lines of 41 crystals, half of the frequencies were within 1.6% and nine in ten within 7%, soft ones worst, but no intensity was compared with a measurement; none of those tests was in PBEsol+U."}, "notes": ["By symmetry, the optical modes are 4Ag + 5B1g + 2B2g + 4B3g, seen in Raman spectra alone; 4B1u + 4B2u + 3B3u, seen in infrared spectra alone; and Au, seen in neither.", "The magnetic order has less symmetry than the atoms, and the modes are averaged over its domains, so any splitting that it causes is left out.", "The lines are at their harmonic, transverse frequencies. Stability away from Γ wasn't calculated. Only some are described one by one, mostly the strongest. Intensities are areas, averaged over directions and for a mole of the formula as it's written. A relative one has the largest as 100, and is null where symmetry forbids the line. Brackets give the direction of the field that is absorbed. Only the main shares of the kinetic energy are given. A line with no motion named may still stretch bonds.", "The remaining notes are on the crystal's structure and ground state.", "r²SCAN+U can choose the wrong magnetic order, or give one to a crystal that really has none.", "A U can give moments to a compound with one d electron that really has none, as it does the metal SrVO₃, and VO₂, whose ions really pair."], "caution": "Some of these results are doubtful; see the notes after them.", "structure": {"cell": {"a": 5.258, "b": 10.104, "c": 5.229}, "sites": [["Mg", "4c", 0, 0.0743, 0.25], ["V", "4c", 0, 0.4294, 0.25], ["O", "4c", 0, 0.2663, 0.25], ["O", "8e", 0.2623, 0, 0]], "relaxed_in": "r²SCAN+U (U = 1 eV on V)", "starting_structure": "a measured one from the Crystallography Open Database"}, "values": {"infrared_active_lines": 11, "strongest_line_cm-1": 524, "its_intensity_km_per_mol": 1183, "total_intensity_km_per_mol": 3364, "highest_polar_longitudinal_frequency_cm-1": 1062, "lines": [{"frequency_cm-1": 91, "symmetry": "B1g", "relative_intensity": null, "raman_active": true, "kinetic_energy": "O 83%"}, {"frequency_cm-1": 153, "symmetry": "B1u (∥ c)", "relative_intensity": 2, "raman_active": false, "kinetic_energy": "O 82%, Mg 17%"}, {"frequency_cm-1": 398, "symmetry": "B2u (∥ b)", "relative_intensity": 13, "raman_active": false, "kinetic_energy": "Mg 75%, V 18%"}, {"frequency_cm-1": 398, "symmetry": "B3u (∥ a)", "relative_intensity": 30, "raman_active": false, "kinetic_energy": "Mg 75%"}, {"frequency_cm-1": 466, "symmetry": "B2u (∥ b)", "relative_intensity": 9, "raman_active": false, "kinetic_energy": "O 81%"}, {"frequency_cm-1": 524, "symmetry": "B1u (∥ c)", "relative_intensity": 100, "raman_active": false, "kinetic_energy": "O 68%, V 27%", "motion": "stretches V–O"}, {"frequency_cm-1": 584, "symmetry": "B3u (∥ a)", "relative_intensity": 42, "raman_active": false, "kinetic_energy": "O 56%, V 44%", "motion": "stretches V–O"}, {"frequency_cm-1": 687, "symmetry": "B2u (∥ b)", "relative_intensity": 4, "raman_active": false, "kinetic_energy": "O 93%", "motion": "stretches V–O"}, {"frequency_cm-1": 949, "symmetry": "B2u (∥ b)", "relative_intensity": 82, "raman_active": false, "kinetic_energy": "O 80%, V 20%", "motion": "stretches V–O"}, {"frequency_cm-1": 980, "symmetry": "Ag", "relative_intensity": null, "raman_active": true, "kinetic_energy": "O 79%, V 21%", "motion": "stretches V–O"}], "all_absorbing_lines_cm-1": [153, 192, 270, 342, 398, 398, 466, 524, 584, 687, 949], "their_relative_intensities": [2, 2, 0, 0, 13, 30, 9, 100, 42, 4, 82]}, "ground_state": {"method": "r²SCAN+U", "program": "dft", "energy_above_hull_meV_per_atom": 0, "magnetic_order": "antiferromagnetic", "kind_of_order_is_decided_in_this_method": false}, "notes_on_the_results": {"notes": ["Perturbation theory here doesn't take r²SCAN+U with spin, so the crystal was relaxed again in PBEsol+U, with a U of 2.4 eV on V. These results are for that crystal, and the structure that is given is the one from which it began. The new cell is 0.3% larger, and its gap on the k-mesh is 2.51 eV.", "The second strongest line, at 949 cm⁻¹, is 82% as strong as the strongest, so a small error could make them change places.", "The Born charges, as means over directions and each element's atoms, are 2.26 for Mg, 3.01 for V and −1.76 for O.", "The remaining notes are on the crystal's structure and ground state.", "The crystal's relaxation began in space group Cmc2_1 with 10 atoms in the primitive cell, and ended within 0.03 Å of the higher symmetry of space group Cmcm.", "The magnetic order is undecided, since the lowest states are too close to rank with confidence.", "The gap depends on the order: in r²SCAN+U and on the same k-points, another state, with a net moment of 1.0 μB per formula unit, has a gap that is 0.14 eV narrower."]}, "run_times": {"this_property": ["PBEsol+U single point, 4 runs (20 atoms, spin-polarised): from 5 s (18 k-points, light settings) to 29 s (36 k-points) on 4 vCPUs, summing to 70 s.", "PBEsol+U single point (20 atoms, 150 k-points, spin-polarised): 17 s on 16 vCPUs (AMD EPYC).", "PBEsol+U search for the lowest filling of the orbitals, 2 runs (20 atoms, 8 k-points, spin-polarised, light settings): 6 to 7 s each on 4 vCPUs (AMD EPYC).", "PBEsol+U relaxation (20 atoms, 36 k-points, spin-polarised, 5 steps): 22 s on 16 vCPUs (AMD EPYC).", "PBEsol+U single point with band energies, 2 runs (20 atoms, 150 k-points, spin-polarised): 22 s (bands at 34 k-points) and 38 s (bands at 91 k-points) on 16 vCPUs.", "PBEsol+U DFPT Γ-point phonons, permittivity and Born charges with their ground state (20 atoms, 60 k-points, 144-point k-mesh for the field's response in a reduced basis, spin-polarised): 62 min on 16 vCPUs (Intel Xeon).", "Together these used 17 vCPU-hours."]}}